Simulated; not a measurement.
{"material": "amorphous B₀.₈Ta₀.₂O₁.₇ on Ga₂AsP", "family": "amorphous insulators on silicon, germanium and other cubic channels", "design": {"channel": "Ga2AsP", "host": "B", "guest": "Ta", "share": 0.2, "nitrogen": 0}, "what": "band alignment of amorphous B₀.₈Ta₀.₂O₁.₇ and Ga₂AsP(001), as the mean of 10 stacks", "method": "A stack is periodic, with two abrupt interfaces on Ga₂AsP(001), and has no native oxide, interlayer, hydrogen or fixed charge. Both of the channel's faces end in Ga. The insulator has just enough extra anions to take the electrons of the faces' cut bonds. The channel is an unstrained, ordered cell of eight atoms, and not a random alloy. The insulator was melted and quenched between the faces by the learned potential PET-MAD, with every mass set to 25 u, under restraints that keep the channel whole, its back bonds free of anions, the anions apart and the film unpolarised. Then r²SCAN relaxed it for up to about eight steps at one k-point, with the channel's inner planes held, and lined up the two sides by the potentials at their atoms. The insulator's edges are medians over 6 cells of the glass alone, which PET-MAD quenched and r²SCAN relaxed. They are from PBE0 with 1/ε∞ of exact exchange, in one snapshot of PET-MAD's zero-point and 300 K vibrations. The channel's edges are HSE06's at r²SCAN's lattice, with the valence edge raised as spin–orbit coupling raises r²SCAN's. The code is our DFT code, but for the channel's lattice and spin–orbit shift and the glass's ε∞, which are VASP's. The optical permittivity is from r²SCAN in VASP.", "check_against_measurements": {"summary": "This method failed its check, against internal photoemission from one group on 12 channels and photoemission from seven groups on silicon. Between channels, a change in the insulator's conduction edge over the channel's valence edge was 0.68 eV off (root mean square), where 0.5 was allowed and predicting no change gives 0.70. A change of insulator was 0.69 eV off for electrons, against 0.64, and 0.87 for holes, against 0.92. Without silica, both were about twice as far off as predicting no change. Against internal photoemission, the conduction edges of insulators other than silica lay 0.5 eV too low on silicon, on average, and 0.5 eV too high on germanium. Barriers for holes were 0.7 eV too high on average, and Al₂O₃'s and HfO₂'s on silicon 0.9 to 2.3 eV too high. Nine of the alloy channels weren't compared, SiGe among them. The channel's gap, which the barrier for electrons subtracts, is unchecked, as are the density, the permittivity and the bonds.", "properties": {}}, "caveats": ["The potential feels no long-range field, and it sets where the ions near the interface end up, and so the interface's dipole. Melting eight pairs again in r²SCAN moved their mean barriers by up to 0.7 eV, and the standard errors leave that out.", "A stack has a gap if r²SCAN gives it over 0.3 eV at its one k-point. The others are averaged in, and the mean is unsound if they are the majority.", "By our own rule, a cell is partly crystallised if its cations' strongest Bragg peak is over half a perfect crystal's. Glassy ones have 0.15 to 0.4 of it, and some lie between.", "The hybrid's gaps of these glasses can miss those of real films by about 2 eV either way. Silica's is 9.9 eV against a measured 8.9 (Afanas'ev and Stesmans, 2000)."], "percent_of_stacks_with_a_gap": 100.0, "channel_gap_ev": 1.815, "values": {"electron_barrier_ev": 1.76, "hole_barrier_ev": 3.953, "insulator_gap_ev": 7.527, "density_g_cm3": 3.097, "optical_permittivity": 2.491}, "standard_errors_of_sampling": {"electron_barrier_ev": 0.237, "hole_barrier_ev": 0.233, "insulator_gap_ev": 0.104, "density_g_cm3": 0.057, "optical_permittivity": 0.048}, "standard_deviation_between_stacks_ev": 0.687, "with_the_glass_edges_from": {"r2scan": {"electron_barrier_ev": 0.61, "hole_barrier_ev": 2.02}, "hse06": {"electron_barrier_ev": 0.948, "hole_barrier_ev": 2.844}, "dielectric_dependent_pbe0_at_rest": {"electron_barrier_ev": 1.782, "hole_barrier_ev": 4.22}}, "partly_crystallised_but_counted_with_the_rest": {"stacks": "0 of 10", "cells_of_the_glass": "0 of 6"}, "definitions": "The barrier for holes is the channel's valence edge less the insulator's, and that for electrons is the insulator's conduction edge less the channel's. By our own rule, the glass's valence edge passes over one filled level for every 20 anions, which in oxides usually puts it 0.2 to 0.7 eV under the highest, and with nitrogen can put it further. Its conduction edge passes over up to as many empty levels that are spread over fewer than ten atoms.", "run_times": ["r²SCAN and HSE06 on the channel's crystal in our DFT code (8 atoms): 49 s on 16 vCPUs (AMD EPYC).", "melt, quench and vibrations of the glass with PET-MAD, 6 runs (119 atoms): 3,123 to 4,122 s each on 4 vCPUs (AMD EPYC).", "r²SCAN relaxation of the glass in our DFT code, 6 runs (119 atoms): 272 to 992 s each on 16 vCPUs (AMD EPYC, Intel Xeon).", "levels of the glass in our DFT code, once with HSE06 and twice with dielectric-dependent PBE0, 6 runs (119 atoms): 239 to 774 s each on 16 vCPUs (AMD EPYC, Intel Xeon).", "melt and quench of the insulator on the channel with PET-MAD, 10 runs (246 atoms): 1,328 to 1,884 s each on 16 vCPUs (AMD EPYC).", "r²SCAN relaxation of the stack in our DFT code, 10 runs (246 atoms): 226 to 815 s each on 16 vCPUs (AMD EPYC, Intel Xeon)."]}